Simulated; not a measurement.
{"what": "the Cl 2p, Ge 2p, Hf 4f and O 1s XPS lines at a defect", "defect": "a dangling bond on Ge, backed by three Ge", "passivant": "Cl", "place": "0.6 Å into the Ge from interface 2, the lower (001) face of Ge under HfO₂", "stack": "HfO₂ on Ge(001)", "series": ["XPS lines: one dangling bond's passivants (at H107, a dangling bond on Ge, backed by three Ge) in a stack of HfO₂ on Ge(001), by the passivant", "XPS lines: Cl on the dangling bonds in a stack of HfO₂ on Ge(001)"], "model": "The clean cell has 215 atoms and is 11.4 × 11.4 Å in the plane. It repeats 15 Å of Ge and 13 Å of amorphous HfO₂, with no vacuum. The cell is a periodic stack of 15 Å of Ge(001), at its own r²SCAN lattice in the plane, and 13 Å of amorphous HfO₂, of about 10.0 g/cm³. The channel's two faces have 24 Ge–O and 4 Ge–H bonds, and 2 Ge–Ge between their own atoms. The film has just enough oxygen to close every shell. The learned potentials NEP89 and PET-MAD melted the film and cooled it over about 160 ps, with restraints that kept the faces' chosen bonds, the layers and a small dipole, and kept it from crystallising. It was chosen from several such quenches for a clean gap and a weak field in the channel, in r²SCAN. r²SCAN made and undid 12 defects in it, to let it settle, and relaxed its atoms and its period. A real interface has many local structures, and this is only one model.", "method": "XPS binding energies by ΔSCF in VASP 6.6.1, with plane waves to 420 eV and PAW potentials, in the screened hybrid HSE06, the meta-GGA r²SCAN and the GGA PBEsol, each self-consistent. A binding energy is the total energy with one core electron taken from one atom, less the ground state's, with the atoms held. The valence electrons relax about the hole. The hole is spherical and has no spin, and the other core electrons are frozen, so there are no multiplets, spin–orbit splittings, satellites or widths. The structures were relaxed beforehand in our DFT code's HSE06. The runs have the one k-point (¼, ¼, ¼). The electron leaves the cell, and the hole's periodic images are removed by this study's own solution of Komsa and Pasquarello's model, with the layers' calculated optical permittivities. That leaves a lone hole at its nearest interface, with the thick layer on each side going on for ever, and with any layer of under 8.5 Å between them as it is. No layer has free carriers. The defect has the lowest form that a search found near its site, from starts that were built by rule or proposed by learned potentials. It's named as it was built, and its bonds show what it became. Only a few of the added and near atoms have a hole. Most near ones were picked for a bond to an added atom or for the largest change of their potential in our DFT code, so they aren't typical. Each charge has the spin that a search for lower electronic states found in our DFT code, and keeps it with the hole. Of the charges that stayed at the defect, those given are up to three that HSE06 has lowest as the Fermi level crosses the gap of Ge, with the one at its top, and the neutral one of a bare O vacancy. None under −4 was tried, and those over +4 only for some impurities and added protons. The defect's own images are removed by that model too, with static permittivities, and its cell is lined up with the clean stack at the far atoms. The PAW files are Cl_GW, Ge_d_GW, H, Hf_sv_GW and O. VASP's warning from BRMIX comes once, as a charged cell's run starts from neutral atoms' densities, and is harmless there. Where mixing didn't settle, a run went on by direct minimisation, and any error from FEXCP is that first try's.", "known_errors": "Against measurements, this study's HSE06 values (r²SCAN's at metals) were off on average by 0.32 eV (28.4%) in 55 shifts of atoms at interfaces or defects (with the right sign in 50 of the 51 of 0.3 eV or more), 0.33 eV (12.1%) in 16 shifts between layers (with the right sign in 16 of the 16 of 0.3 eV or more) and 0.42 eV (42% of a typical shift of 1 eV) in 38 lines counted from another element's or from a metal's Fermi level. Our marks are 25% with nine right signs in ten for each of the first two groups, and 0.5 eV for the third. By those, the first misses. Without GeO₂'s values, whose miss led us to change Ge's PAW file, the first group was 0.29 eV (26.6%) off, and the first misses. 49 more measured values have no calculated one. A measured peak's assignment to a bonding is itself often inferred, and some were measured on another shell, as Ga's and Ge's 3d. Of the shifts in the first two groups, Ge's 5 were 0.70 eV (39%) off, too small; O's 12 were 0.50 eV (32.1%) off. As a test of the frozen core, HSE06's shifts between gas molecules were set against all-electron ΔSCF in PySCF: Cl 2p was, on average over 2 shifts, 0.04 eV (4%) too large; Ge 2p was, on average over 4 shifts, 0.04 eV (1%) too large; Hf 4f was, on average over 3 shifts, 0.29 eV (21%) too large; O 1s was, on average over 15 shifts, 0.02 eV (1%) off. In r²SCAN, a cell of twice the area moved six shifts in three clean stacks by up to 0.04 eV (4% of a shift of 1 eV), and a 4 × 4 mesh of k-points by up to 0.01. A shift between two layers includes this model's interface dipole. Its error can only be judged from the band offsets, which have the functional's own error too. In our DFT code's HSE06 its barrier for holes from Ge into amorphous HfO₂, as a mean over its interfaces, is 0.86 eV (32%) under the median of 6 laboratories' measurements, which span 0.6 eV. Over this study's defects the size checks average 0.02, 0.03 and 0.07 eV at charges 0, ±1 and ±2 (about 9, 3 and 6% of the initial-state changes), though far-reaching forms have none. At ±3 and ±4, where few have one, the correction for the defect's images averages 0.4 eV (25%). No higher charge has one, so those are the least sure. ", "notes": ["With the defect in charge 0, 9 bonds beyond the defect's own atoms have formed or broken, so the changes include a rearrangement of the stack."], "conventions": "A shift is positive where the binding energy is higher, and counts from a layer's mean line in the clean stack: Ge 2p from that of the Ge and Hf 4f and O 1s from that of the amorphous HfO₂. A mean line is that of the layer's regular inner atoms, with their mean initial state and the mean screening of up to three of them. A shift's initial-state part is that of the core's Kohn–Sham level in the ground state, and its final-state part is the rest, which comes from how the hole is screened. Each binding energy is calculated as a difference from the same line in a gas, and put on an absolute scale by the measured Cl 2p₃/₂ at 207.22 eV in HCl (as given in Jolly, Lawrence Berkeley Laboratory report LBL-2565, 1974, on an old scale that is probably about 0.2 eV low) and O 1s at 539.9 eV in H₂O (as given in Huang, J. Chem. Theory Comput., 20, 7990, 2024). A shift uses no measured value. The valence edge of Ge is its bulk's, at the layer's middle in the clean stack, in each functional's own bands, and a crystal's includes spin–orbit coupling. Its distance from this cell's last filled level is our DFT code's, with r²SCAN's for PBEsol. A measurement from the Fermi level is higher by that level's height over the edge. An IAO charge is an atom's charge in our DFT code's intrinsic atomic orbitals, in HSE06, without the hole. Atoms keep their numbers in the clean stack. A depth counts from the plane that divides two layers, which an interface's own atoms can lie on either side of. Interface 1 is the upper (001) face of Ge under HfO₂. Interface 2 is the lower (001) face of Ge under HfO₂. Added atoms follow the last. A change is an atom's binding energy with the defect, less its own in the clean stack. Places in Å count from the defect's centre, with z across the layers.", "mean_lines_of_the_clean_stack": [{"line": "Ge 2p", "layer": "Ge", "inner_atoms": 56, "of_which_a_hole_counts_in_the_mean": 1, "shift_eV": "the zero", "Ge 2p binding energy from the valence edge of Ge, less that of gaseous GeH₄ from the vacuum, eV": {"HSE06": -7.51, "r²SCAN": -7.42, "PBEsol": -7.19}, "standard_deviation_of_their_initial_state_shifts_in_PBEsol_eV": 0.07, "slope_of_the_layer's_initial_state_shifts_along_z_in_PBEsol_eV_per_nm": -0.14, "part of the line that is screening by the other layers, in the continuum model, eV": 0.02}, {"line": "Hf 4f", "layer": "amorphous HfO₂", "inner_atoms": 22, "of_which_a_hole_counts_in_the_mean": 3, "shift_eV": "the zero", "Hf 4f binding energy from the valence edge of Ge, less that of gaseous HfF₄ from the vacuum, eV": {"HSE06": -9.73, "r²SCAN": -9.4, "PBEsol": -9.17}, "standard_deviation_of_their_initial_state_shifts_in_PBEsol_eV": 0.28, "slope_of_the_layer's_initial_state_shifts_along_z_in_PBEsol_eV_per_nm": 0.1, "part of the line that is screening by the other layers, in the continuum model, eV": -0.09}, {"line": "O 1s", "layer": "amorphous HfO₂", "inner_atoms": 52, "of_which_a_hole_counts_in_the_mean": 3, "shift_eV": "the zero", "O 1s binding energy from the valence edge of Ge, eV": {"HSE06": 529.29, "r²SCAN": 529.55, "PBEsol": 529.93}, "standard_deviation_of_their_initial_state_shifts_in_PBEsol_eV": 0.22, "slope_of_the_layer's_initial_state_shifts_along_z_in_PBEsol_eV_per_nm": 0.1, "part of the line that is screening by the other layers, in the continuum model, eV": -0.09}], "the_same_atoms_in_the_clean_stack": [{"atom": "Ge5", "place": "0.7 Å into the Ge from interface 2", "bonds_angstrom": {"H107": 1.541, "Ge10": 2.434, "Ge13": 2.444, "Ge4": 2.533}, "iao_charge": 0.05, "Ge 2p shift, eV": {"HSE06": 0.0, "r²SCAN": 0.01, "PBEsol": -0.02}, "parts_of_PBEsol's_shift_eV": {"initial_state": -0.09, "final_state": 0.07}}, {"atom": "Hf199", "place": "2.2 Å into the amorphous HfO₂ from interface 2", "bonds_angstrom": {"O121": 1.946, "O158": 2.011, "O178": 2.05, "O110": 2.17, "O108": 2.301, "O176": 2.493}, "iao_charge": 1.57, "Hf 4f shift, eV": {"HSE06": 0.48, "r²SCAN": 0.44, "PBEsol": 0.42}, "parts_of_PBEsol's_shift_eV": {"initial_state": 0.55, "final_state": -0.13}}, {"atom": "O206", "place": "2.9 Å into the amorphous HfO₂ from interface 2", "bonds_angstrom": {"Hf162": 2.023, "Hf129": 2.168, "Hf135": 2.298}, "bond_angles_degrees": [100, 106, 117], "iao_charge": -0.81, "O 1s shift, eV": {"HSE06": -0.06, "r²SCAN": -0.07, "PBEsol": -0.1}, "parts_of_PBEsol's_shift_eV": {"initial_state": 0.09, "final_state": -0.19}}], "with_the_defect": [{"charge": "0", "net_spin_moment_mu_B": 0, "Fermi levels at which our DFT code's HSE06 has it lowest of the charges that stayed at the defect, in eV over the valence edge of Ge where that layer comes nearest, in a gap of 0.67 eV": [0.0, 0.67], "place": "0.2 Å into the amorphous HfO₂ from interface 2", "new_bonds_angstrom": {"Ge5–Cl216": 2.22, "O103–Hf199": 2.5, "Hf119–O148": 2.4, "O121–Hf153": 2.46, "Hf131–O198": 2.25, "Hf162–O178": 2.35, "Hf166–O173": 2.42, "Hf199–Cl216": 3.03}, "broken_bonds_angstrom": {"O93–Hf137": 3.33, "O102–Hf162": 2.96, "Hf153–O198": 3.18}, "atoms_with_a_hole": [{"atom": "Cl216", "which": "added", "place": "1.2 Å into the amorphous HfO₂ from interface 2", "bonds_angstrom": {"Ge5": 2.216, "Hf199": 3.031}, "bond_angles_degrees": [125], "iao_charge": -0.22, "Cl 2p₃/₂ binding energy from the valence edge of Ge, eV": {"HSE06": 198.69, "r²SCAN": 198.89, "PBEsol": 199.03}}, {"atom": "Ge5", "which": "bonded to the added Cl", "place": "0.8 Å into the Ge from interface 2", "bonds_angstrom": {"Cl216": 2.216, "Ge10": 2.429, "Ge13": 2.437, "Ge4": 2.55}, "iao_charge": 0.23, "Ge 2p shift, eV": {"HSE06": 0.59, "r²SCAN": 0.57, "PBEsol": 0.49}, "parts_of_PBEsol's_shift_eV": {"initial_state": 0.37, "final_state": 0.12}, "change_eV": {"HSE06": 0.59, "r²SCAN": 0.56, "PBEsol": 0.51}, "parts_of_PBEsol's_change_eV": {"initial_state": 0.46, "final_state": 0.05}}, {"atom": "Hf199", "which": "bonded to the added Cl", "place": "2.0 Å into the amorphous HfO₂ from interface 2", "bonds_angstrom": {"O158": 1.97, "O121": 1.993, "O178": 2.091, "O110": 2.171, "O108": 2.23, "O103": 2.499, "O176": 2.82, "Cl216": 3.031}, "iao_charge": 1.53, "Hf 4f shift, eV": {"HSE06": 0.61, "r²SCAN": 0.56, "PBEsol": 0.52}, "parts_of_PBEsol's_shift_eV": {"initial_state": 0.69, "final_state": -0.17}, "change_eV": {"HSE06": 0.13, "r²SCAN": 0.12, "PBEsol": 0.1}, "parts_of_PBEsol's_change_eV": {"initial_state": 0.13, "final_state": -0.03}}, {"atom": "O206", "which": "4.0 Å from the defect's centre", "place": "3.0 Å into the amorphous HfO₂ from interface 2", "bonds_angstrom": {"Hf162": 2.055, "Hf135": 2.238, "Hf129": 2.26}, "bond_angles_degrees": [98, 107, 120], "iao_charge": -0.82, "O 1s shift, eV": {"HSE06": -0.35, "r²SCAN": -0.36, "PBEsol": -0.38}, "parts_of_PBEsol's_shift_eV": {"initial_state": -0.12, "final_state": -0.26}, "change_eV": {"HSE06": -0.29, "r²SCAN": -0.29, "PBEsol": -0.27}, "parts_of_PBEsol's_change_eV": {"initial_state": -0.21, "final_state": -0.06}}], "near_atoms_angstrom": {"Ge5": [-0.39, 0.31, 0.99], "Cl216": [0.39, -0.31, -0.99], "Ge13": [1.5, 1.17, 2.27], "Ge10": [-1.3, -1.61, 2.16], "Ge4": [-2.21, 2.08, 0.79], "O106": [-2.74, 2.29, -0.83], "O111": [-0.55, 2.25, -2.92], "O110": [3.29, 1.65, -0.64], "O101": [1.31, 3.54, 0.03], "Hf199": [3.29, -0.15, -1.85], "Ge8": [2.69, 2.58, 0.72], "O108": [3.25, -2.03, -0.65], "O206": [-2.59, -1.15, -2.8], "O121": [2.12, -0.95, -3.26], "Hf129": [-1.68, 0.73, -3.66], "O176": [2.01, 2.12, -2.93], "O141": [-0.39, -3.29, -2.94], "Ge23": [0.14, 2.67, 3.65], "Ge18": [-2.72, -0.25, 3.62]}, "PBEsol's initial-state changes of the near atoms' lines, with no hole, eV": {"Ge5 2p": 0.46, "Ge13 2p": 0.08, "Ge10 2p": 0.05, "Ge4 2p": 0.13, "O106 1s": 0.16, "O111 1s": -0.07, "O110 1s": 0.06, "O101 1s": 0.04, "Hf199 4f": 0.13, "Ge8 2p": 0.08, "O108 1s": 0.06, "O206 1s": -0.21, "O121 1s": 0.22, "Hf129 4f": 0.23, "O176 1s": -0.14, "O141 1s": 0.16, "Ge23 2p": 0.08, "Ge18 2p": 0.07}}], "agreement_of_the_functionals_on_the_changes": {"margin": 0.1, "all methods": {"on_each_atom's_sign": {"agree": 2, "disagree": 0, "too_close_to_tell": 1}, "on_each_pair's_order": {"agree": 3, "disagree": 0}}, "r²SCAN against HSE06": {"on_each_atom's_sign": {"agree": 3, "disagree": 0}, "on_each_pair's_order": {"agree": 3, "disagree": 0}, "mean_difference": -0.0133, "mean_absolute_difference_as_percent_of_the_mean_size": 4.0, "mean_absolute_difference_in_changes_between_atoms_as_percent_of_their_mean_size": 3.4}, "PBEsol against HSE06": {"on_each_atom's_sign": {"agree": 2, "disagree": 0, "too_close_to_tell": 1}, "on_each_pair's_order": {"agree": 3, "disagree": 0}, "mean_difference": -0.03, "mean_absolute_difference_as_percent_of_the_mean_size": 12.9, "mean_absolute_difference_in_changes_between_atoms_as_percent_of_their_mean_size": 11.4}}, "median minutes for one hole on 32 CPUs, with each functional starting from the last one's orbitals": {"PBEsol": 7.3, "r²SCAN": 8.7, "HSE06": 57.8}, "run_times": ["single points of the ground state in VASP, in PBEsol, then r²SCAN, then HSE06, 2 runs (215 atoms): 5,468 to 6,042 s each on 32 vCPUs (Intel Xeon).", "single points with a core hole in VASP, in PBEsol, then r²SCAN, then HSE06, 14 runs (215 atoms): 3,157 to 6,133 s each on 32 vCPUs (AMD EPYC, Intel Xeon)."]}